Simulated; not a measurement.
{"formula": "C13H10Br2N2O", "space_group": "P2_12_12", "property": "refractive index and optical absorption", "method": {"name": "r²SCAN+rVV10 by independent particles, moved to HSE06's gap, without excitons, local fields, phonons or spin–orbit coupling", "program": "dft", "known_error": "In our tests on three crystals of molecules or rare-gas atoms the refractive index was 6 to 9% too high, partly because their relaxed cells are denser than the measured ones."}, "notes": ["Local fields, which are strong in a molecule or a molecular ion, would lower the index most along its bonds, and can halve the birefringence, though they hardly changed a carbonate's.", "The onsets rest on HSE06's gap, which is too narrow in such crystals, and leave out excitons, which lower a real edge and so take back much of that error, or reverse it. In our two tests, that gap lay 0.3 and 0.4 eV above the measured edge of absorption.", "Coordinates of k are in the reciprocal axes of the conventional cell.", "The remaining notes are on the crystal's structure and ground state.", "In a crystal of molecules, the gap in r²SCAN+rVV10 was typically 35 to 45% narrower than by G₀W₀ in our tests."], "structure": {"cell": {"a": 9.323, "b": 14.696, "c": 4.527}, "sites": [["C", "2a", 0, 0, 0.2139], ["C", "4c", 0.1122, 0.2292, 0.0693], ["C", "4c", 0.1354, 0.1412, 0.1746], ["C", "4c", 0.1826, 0.6983, 0.4977], ["C", "4c", 0.1919, 0.3002, 0.1858], ["C", "4c", 0.2053, 0.7868, 0.597], ["C", "4c", 0.2394, 0.1256, 0.3907], ["H", "4c", 0.0319, 0.2414, 0.901], ["H", "4c", 0.0397, 0.068, 0.829], ["H", "4c", 0.1023, 0.6857, 0.3296], ["H", "4c", 0.1455, 0.8436, 0.5069], ["H", "4c", 0.2408, 0.5573, 0.5301], ["O", "2a", 0, 0, 0.4879], ["N", "4c", 0.0545, 0.07, 0.0521], ["Br", "4c", 0.1524, 0.4199, 0.0482]], "relaxed_in": "r²SCAN+rVV10", "starting_structure": "a measured one from the Crystallography Open Database"}, "values": {"refractive_index_at_long_wavelengths": 1.82, "electronic_permittivity": 3.33, "refractive_index_at_589_nm": 1.88, "refractive_index_at_589_nm_by_polarisation": {"along a": 1.76, "along b": 2.07, "along c": 1.78}, "birefringence_at_long_wavelengths": 0.273, "birefringence_at_589_nm": 0.307, "abbe_number": 22, "onset_of_direct_absorption_at_1_per_μm_eV": 4.7, "onset_above_band_gap_eV": 0.18, "onset_of_direct_absorption_at_10_per_μm_eV": 4.74, "direct_absorption_at_589_nm_per_μm": 0, "efficiency_of_an_ideal_solar_cell_0.5_μm_thick_by_direct_absorption_percent": 0.0}, "ground_state": {"method": "r²SCAN+rVV10", "program": "dft", "energy_above_hull_meV_per_atom": 280, "magnetic_order": "none"}, "notes_on_the_results": {"notes": ["Every transition is moved up by 0.83 eV, which makes the least direct gap 4.68 eV, as in HSE06. The band gap in HSE06 is 4.52 eV, and without phonons nothing is absorbed between the two.", "The transition across r²SCAN+rVV10's least direct gap, at a point near k = (0, 0, 0.34), is weak: its Kane energy 2|p|²/m is 0.10 eV, as a mean over polarisations (0.00 along a, 0.00 along b and 0.29 along c). The first transition at that point whose mean Kane energy is 1 eV or more lies 0.21 eV higher. But absorption is strong just above that gap, so the transition across the least direct gap doesn't describe the edge.", "The polarisations' onsets lie close together: their spread, from where one reaches 1 per μm to where all do, is 0.01 eV.", "Up to 12 eV, the mean ε₂, smoothed by 0.1 eV, has 5 peaks, of which the lowest in energy and the most prominent are 4.8 at 5.0 eV, 5.5 at 5.5 eV, 2.3 at 9.1 eV and 3.2 at 10.8 eV."]}, "run_times": {"this_property": ["HSE06 single point with band energies (56 atoms, 8 k-points, bands at 6 k-points): 24 s on 16 vCPUs (AMD EPYC).", "r²SCAN+rVV10 single point with independent-particle optics (56 atoms, 24 k-points, 236 bands, k·p interpolation between the k-points): 58 s on 16 vCPUs (Intel Xeon).", "r²SCAN+rVV10 single point with independent-particle optics (56 atoms, 24 k-points, 1 k-point for the optics, 88 empty bands): 32 s on 16 vCPUs (Intel Xeon).", "Together these used 30 vCPU-minutes."]}}